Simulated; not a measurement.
{"formula": "KC2N2I", "space_group": "C2/m", "property": "effective masses", "method": {"name": "r²SCAN+rVV10 without spin–orbit coupling or phonons, as the bare bands' conductivity masses, averaged over each edge's carriers at 300 K", "program": "The DFT code and BoltzTraP2 26.3.1", "known_error": "In our tests against HSE06 with spin–orbit coupling, r²SCAN's mean masses were 8% off for the electrons of 12 semiconductors and 13% off for the holes of nine, which were mostly too light."}, "notes": ["A carrier's mass is the harmonic mean over directions.", "The distance to the next band is the least at one k-point, among the states within 0.1 eV of the edge.", "Spin–orbit coupling on its heavy atoms can change the masses markedly.", "Coordinates of k are in the reciprocal axes of the conventional cell.", "The remaining notes are on the crystal's structure and ground state.", "The gap in r²SCAN+rVV10 is typically 20 to 30% too narrow, by our tests.", "With spin–orbit coupling a gap in r²SCAN+rVV10 is usually too narrow, so it needn't be nearer the real one than the gap without."], "structure": {"cell": {"a": 7.169, "b": 4.449, "c": 8.947, "beta": 95.71}, "sites": [["K", "2a", 0, 0, 0], ["C", "4i", 0.3805, 0, 0.7259], ["N", "4i", 0.3213, 0, 0.8424], ["I", "2d", 0, 0.5, 0.5]], "relaxed_in": "r²SCAN+rVV10", "starting_structure": "a calculated one from the Materials Project"}, "values": {"electron_mass_mₑ": 1.0, "electron_masses_by_direction_mₑ": {"along [10−1]": 0.69, "along b": 1.1, "at 11° from [101]": 1.8}, "electron_density_of_states_mass_mₑ": 1.8, "effective_density_of_conduction_states_at_300_K_per_cm3": 5.9e+19, "conduction_bottom_at": "zone-boundary point k = (0.5, 0.5, −0.5)", "distance_to_the_next_conduction_band_eV": 0.58, "hole_mass_mₑ": 1.9, "hole_masses_by_direction_mₑ": {"along b": 0.81, "at 3° from a": 2.9, "at 3° from the normal to the ab plane": 36}, "hole_density_of_states_mass_mₑ": 2.8, "effective_density_of_valence_states_at_300_K_per_cm3": 1.1e+20, "valence_top_at": "Γ", "distance_to_the_next_valence_band_eV": 0.1}, "ground_state": {"method": "r²SCAN+rVV10", "program": "dft", "energy_above_hull_meV_per_atom": 639, "magnetic_order": "none"}, "run_times": {"this_property": ["r²SCAN+rVV10 single point with band energies (6 atoms, 72 k-points, bands at 116 k-points): 10 s on 4 vCPUs (Intel Xeon).", "r²SCAN+rVV10 single point with band energies, 4 runs (6 atoms, 72 k-points): from 10 s (bands at 293 k-points) to 12 s (bands at 320 k-points) on 16 vCPUs (Intel Xeon), summing to 44 s.", "BoltzTraP2, band interpolation and Boltzmann transport (6 atoms, 3 bands, 631 irreducible k-points): 8 s on 4 vCPUs (Intel Xeon).", "Together these used 13 vCPU-minutes."]}}